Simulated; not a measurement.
{"film": "amorphous In₂O₃", "defect": "one added H", "method": "Plane-wave PAW DFT in VASP 6.6.1, with the potentials In_d, Ga_d_GW, Zn, O and H, at 450 eV, in a periodic amorphous cell of about 72 metal atoms, made self-consistent at the one k-point (¼, ¼, ¼). Each run begins with a rough one in PBEsol, which in a charged cell gives a BRMIX warning, as it starts from neutral atoms. Every run is a single point at a structure that r²SCAN relaxed in our DFT code, in a cell that a learned potential had quenched. A defect's structure is a minimum from a search about one site. It needn't be the lowest there, nor its charge the stable one. The cell has one defect for about 100 O, and a uniform background cancels any charge. Its O are matched to the perfect film's by the least movement, which also names any vacant site, and a distance from the defect is from the nearest of that site and its H. The O K edge is the absorption of X-rays by one O's 1s electron, in the dipole approximation, as the mean of three polarisations. The cell is made self-consistent, without spin, with a whole 1s electron or half of one taken from that O and from the cell, in the meta-GGA r²SCAN or LAK. With that density held, the empty levels are found at four special k-points. A line's energy is its level, plus the cost in total energy of the whole hole in the same functional, plus one constant for each method, which puts crystalline ZnO's highest peak at 537.6 eV, the median of seven published spectra, which span 1.1 eV. Lines are Gaussians, 1 eV wide at half height, and there are no vibrations or excitations of a second electron. Everything is for 528 to 548 eV. The edge is where the cross-section first reaches 0.25 Mb, the mean energy is weighted by it, and a peak is a maximum that stands out by 3% of the highest. An initial-state shift is the depth of r²SCAN's 1s level with no hole, less the mean in the perfect cell. For that, the levels of the half of the atoms that lie furthest from the defect are aligned with the perfect cell's. The O is the hydroxyl's, or at a vacancy the one within 4 Å whose level the vacancy changes most, up or down. It's compared with the O at the same site of the perfect film. A film's spectrum would be the mean over all its O. The initial-state shifts aren't corrected for the charged defect's periodic images or background. In, Ga and Zn count as bonded to O within 2.65, 2.35 and 2.5 Å, and to H within 2.45, 2.2 and 2.25, and H to O within 1.3.", "film's_making": "The film is modelled by 7 cubic, periodic and stoichiometric cells of 180 atoms, with no surface and no hydrogen of their own. A learned potential cooled each from a melt, at 30 K/ps from 1,900 to 700 K, at no pressure. Most compositions were cooled more slowly, but those like this one then tend to crystallise. 5 more of this film's cells were dropped for beginning to crystallise. r²SCAN relaxed the cells to zero pressure, though a cube keeps a shear stress of about 1 GPa, and aged them: it put a vacancy (neutral, and +2) or a proton at each O, or a hydride beside each metal atom, relaxed, undid that and relaxed again, and kept any form that was over 0.04 eV lower with no O–O or metal–metal bond. A wider search can still find lower ones. A sputtered or ALD film isn't made so, and its structure may differ.", "known_errors": "At three sites in r²SCAN with a whole hole, a 3×3×3 mesh in place of the four k-points changed the cross-section by 1% on average, and moved the edge and peaks by at most 0.1 eV, though a faint peak can come or go. No larger cell was tried, and no second code has repeated a spectrum.", "lab_check": "Six measured peaks of crystalline β-Ga₂O₃, In₂O₃ and Mg(OH)₂ were compared with our nearest ones. On the scale that we had fixed beforehand, from the highest peaks of ZnO and MgO, r²SCAN's with a whole hole were 1.0 eV off on average, or 30% of the peaks' spacing, which misses our bar of 15%. That matched different peaks of MgO, so after seeing the spectra we set the scale here on ZnO alone. On it the miss is 0.5 eV (15%) with a whole hole in either functional, which is no fresh test. Half a hole does as well on the oxides, but gives no separate first peak in the hydroxide. The heights weren't checked, and we found no measured spectrum of a film like these or of a defect.", "series": "O K edges: added H atoms in amorphous In₂O₃", "cell": {"name": "cell 4, site 148", "atoms_with_no_defect": "In72 O108", "side_Å": 13.44, "film's_density_g/cm³": 6.77}, "charge": "+1", "hydrogen_is": "a hydroxyl", "atoms_within_4_Å_of_the_defect_or_described_below,_by_their_numbers_in_this_cell,_xyz_in_Å": "H 180: 0.00 0.00 0.00; O 151: -0.39 0.73 0.51; O 72: 1.13 -1.72 1.23; O 156: 2.46 0.43 -0.54; In 9: -1.89 -0.22 1.79; In 23: -0.73 2.34 -0.92; In 65: 1.94 1.71 0.99; In 38: 2.24 -1.63 -0.46; O 176: 0.98 -1.71 -2.04; O 148: -0.28 1.17 -2.61; O 142: -2.49 -0.96 -2.11; O 113: 1.10 3.23 -0.28; O 150: -0.65 0.17 3.42; In 13: -0.95 -2.57 -2.23; In 36: 1.14 -0.09 -3.42; O 86: -2.74 1.92 -1.38; O 128: -1.64 -2.26 2.42; O 90: -3.62 -0.64 0.70; O 137: 2.43 0.58 2.82; In 12: 0.12 -3.52 1.38", "O": "atom 151", "is": "a hydroxyl's O", "neighbours_(and_how_many_O_each_metal_has)": "In at 2.18 Å (6 O), In at 2.18 Å (5 O), In at 2.57 Å (6 O); H at 0.970 Å", "from_the_defect_Å": 0.97, "in_the_perfect_film": "In at 2.06 Å (6 O), In at 2.07 Å (5 O), In at 2.23 Å (6 O)", "moved_from_there_Å": 0.25, "initial-state_shift_in_r²SCAN_eV": 1.56, "of_which_the_change_from_the_perfect_film_eV": 1.82, "absorption_in_the_perfect_film": {"cross-section_in_Mb_at_every_0.5_eV_from_528_eV": {"r²SCAN, whole hole": "0.00 0.00 0.00 0.01 0.03 0.09 0.21 0.39 0.59 0.77 0.92 1.01 0.93 0.69 0.59 0.60 0.59 0.57 0.62 0.73 0.70 0.62 0.55 0.51 0.51 0.49 0.42 0.34 0.31 0.30 0.28 0.28 0.27 0.24 0.26 0.32 0.37 0.40 0.43 0.46 0.47", "r²SCAN, half a hole": "0.00 0.00 0.01 0.03 0.06 0.13 0.24 0.38 0.52 0.69 0.89 1.14 1.18 0.91 0.72 0.68 0.65 0.69 0.81 0.88 0.84 0.78 0.71 0.67 0.69 0.65 0.52 0.44 0.40 0.37 0.34 0.31 0.27 0.28 0.33 0.36 0.40 0.44 0.47 0.49 0.49", "LAK, whole hole": "0.00 0.00 0.00 0.01 0.04 0.11 0.24 0.40 0.59 0.76 0.88 0.97 0.94 0.74 0.63 0.61 0.58 0.55 0.59 0.68 0.66 0.57 0.51 0.48 0.47 0.47 0.41 0.34 0.30 0.29 0.28 0.29 0.27 0.24 0.27 0.32 0.37 0.41 0.44 0.47 0.46"}, "peaks_in_eV_(and_Mb)": {"r²SCAN, whole hole": "533.5 (1.01), 537.6 (0.74)", "r²SCAN, half a hole": "533.8 (1.21), 537.5 (0.88)", "LAK, whole hole": "533.7 (0.98), 537.6 (0.69)"}, "edge_eV": {"r²SCAN, whole hole": 531.12, "r²SCAN, half a hole": 531.03, "LAK, whole hole": 531.05}, "mean_energy_eV": {"r²SCAN, whole hole": 538.13, "r²SCAN, half a hole": 538.21, "LAK, whole hole": 538.1}}, "absorption_with_the_defect": {"cross-section_in_Mb_at_every_0.5_eV_from_528_eV": {"r²SCAN, whole hole": "0.00 0.00 0.00 0.00 0.00 0.00 0.00 0.00 0.01 0.04 0.11 0.26 0.52 0.88 1.20 1.44 1.64 1.58 1.13 0.79 0.53 0.43 0.50 0.58 0.67 0.69 0.63 0.55 0.48 0.42 0.37 0.33 0.30 0.31 0.32 0.30 0.26 0.24 0.28 0.35 0.39", "r²SCAN, half a hole": "0.00 0.00 0.00 0.00 0.00 0.00 0.00 0.00 0.01 0.04 0.10 0.21 0.37 0.57 0.80 1.00 1.16 1.22 1.36 1.47 1.04 0.71 0.67 0.74 0.84 0.89 0.87 0.77 0.65 0.54 0.47 0.41 0.39 0.39 0.38 0.34 0.29 0.28 0.35 0.41 0.42", "LAK, whole hole": "0.00 0.00 0.00 0.00 0.00 0.00 0.00 0.00 0.01 0.05 0.14 0.27 0.51 0.88 1.24 1.47 1.64 1.59 1.13 0.75 0.53 0.41 0.47 0.55 0.63 0.66 0.58 0.52 0.46 0.42 0.37 0.33 0.30 0.29 0.31 0.30 0.28 0.25 0.27 0.33 0.37"}, "peaks_in_eV_(and_Mb)": {"r²SCAN, whole hole": "536.2 (1.67), 540.3 (0.70)", "r²SCAN, half a hole": "537.3 (1.50), 540.6 (0.90)", "LAK, whole hole": "536.2 (1.67), 540.3 (0.67)"}, "edge_eV": {"r²SCAN, whole hole": 533.47, "r²SCAN, half a hole": 533.63, "LAK, whole hole": 533.44}, "mean_energy_eV": {"r²SCAN, whole hole": 538.81, "r²SCAN, half a hole": 539.43, "LAK, whole hole": 538.75}}, "change_from_the_perfect_film_eV": {"edge": {"r²SCAN, whole hole": 2.36, "r²SCAN, half a hole": 2.61, "LAK, whole hole": 2.39}, "mean energy": {"r²SCAN, whole hole": 0.69, "r²SCAN, half a hole": 1.23, "LAK, whole hole": 0.65}}, "run_times": ["r²SCAN ground state, with core levels and field gradients, in VASP, 2 runs (180 to 181 atoms): 721 to 888 s each on 16 vCPUs (AMD EPYC, Intel Xeon).", "r²SCAN single point with a core hole, and its absorption at that density, in VASP, 2 runs (180 to 181 atoms): 1,875 to 2,310 s each on 16 vCPUs (AMD EPYC, Intel Xeon).", "r²SCAN single point with half a core hole, and its absorption at that density, in VASP, 2 runs (180 to 181 atoms): 1,752 to 1,948 s each on 16 vCPUs (AMD EPYC, Intel Xeon).", "LAK single point with a core hole, and its absorption at that density, in VASP, 2 runs (180 to 181 atoms): 1,998 to 2,308 s each on 16 vCPUs (Intel Xeon).", "LAK ground state, with core levels and field gradients, in VASP, 2 runs (180 to 181 atoms): 839 to 908 s each on 16 vCPUs (AMD EPYC)."]}